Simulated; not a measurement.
{"formula": "Cu2HfTe2Se", "space_group": "C2/m", "property": "doping limits", "method": {"name": "r²SCAN supercells of the charged native defects, at one k-point, corrected for their size, and set against HSE06's band edges", "program": "VASP 6.6.1, with our DFT code for the band edges and the permittivity, and pydefect 0.10.1 for the correction", "known_error": "Where two crystals' limits differed by 0.75 eV or more, the one with the lower value had reached the higher measured carrier density in 26 of 26 p-type pairs, mostly against three oxides, and 36 of 47 n-type ones, and in wide gaps the limits can be too hopeful by 0.7 eV or more."}, "notes": ["The limits are from vacancies of Cu, Hf, Te and Se; interstitial Cu, Hf, Te and Se; the antisites Se on Cu, Se on Hf, Te on Cu, Te on Hf, Cu on Se, Cu on Te, Hf on Se, Hf on Te, Hf on Cu and Cu on Hf. Net charges are in brackets, with any spin. With its electrons paired, each is taken at its usual charges, or, if it has none, at growing charges of both signs, up to one that is too great for it, and beyond 4 only as far as its ions' full charges lead. Unpaired electrons are tried where one of those states has a level for them. A listed state needn't be the defect's stable one anywhere in the gap, and at a high charge may include carriers that the host traps beside it. The supercell has 48 atoms, and its images lie 10.8 Å apart. There, at one mean-value k-point, away from Γ, VASP relaxed 150 defect structures with PBEsol, and then, with r²SCAN, each defect's best at each charge that it held. A relaxation stops, often at its first step in the second functional, once it is predicted to gain under 4 meV more in the first or 8 meV in the second, and that gain is counted. One that runs out of steps may have up to 50 meV left. The size correction (after Kumagai and Oba) uses a static permittivity of 11 to 20 by axis.", "A limit is the Fermi level at which the first of these native defects costs nothing, and says nothing of whether a dopant dissolves or is shallow.", "The remaining notes are on the crystal's structure and ground state.", "r²SCAN puts Cu's and Ag's filled d levels too high, so such a compound's gap is typically 0.6 to 1.1 eV too narrow, and can close."], "caution": "Some of these results are doubtful; see the notes after them.", "structure": {"cell": {"a": 19.885, "b": 4.021, "c": 7.238, "beta": 98.39}, "sites": [["Cu", "4i", 0.0451, 0, 0.1569], ["Cu", "4i", 0.287, 0, 0.5761], ["Hf", "4i", 0.3579, 0, 0.9488], ["Te", "4i", 0.2498, 0, 0.2166], ["Te", "4i", 0.419, 0, 0.6294], ["Se", "4i", 0.083, 0, 0.854]], "relaxed_in": "r²SCAN", "starting_structure": "a calculated one from the Open Quantum Materials Database"}, "values": {"host_band_gap_eV": 0.89, "p_type_limit_above_valence_band_eV": -0.46, "n_type_limit_below_conduction_band_eV": 0.47, "growth_for_these_limits": "the only one that competing phases leave"}, "ground_state": {"method": "r²SCAN", "program": "our DFT code", "energy_above_hull_meV_per_atom": 14, "magnetic_order": "none"}, "notes_on_the_results": {"notes": ["Aligned by the mean electrostatic potential, HSE06's valence-band top lies 0.31 eV below r²SCAN's, and its conduction-band bottom 0.09 eV above r²SCAN's, whose gap is 0.49 eV with the supercell's settings. These values leave out spin–orbit coupling, which narrows the ground state's gap by 0.09 eV. The chemical potentials are bounded by the crystal's competing phases, calculated in our DFT code with r²SCAN at 0 K. Any lower form of its own formula is ignored. These energies put the crystal 14 meV per atom above its competing phases of other formulas, which is within the functional's error, so it is taken as level with them, which narrows the chemical potentials' range or fixes them.", "p-type limit: −0.46 eV, counted from the valence-band top into the gap, and so inside the band. Only with the Fermi level there would interstitial Cu (+) cost nothing. This is with chemical potentials, counted from the elements at 0 K, of 0.00 eV for Cu, −2.68 eV for Hf, −0.22 eV for Te and −0.99 eV for Se, in equilibrium with elemental Cu, solid Cu₇Te₄ from OQMD, solid HfSe₂ from the Materials Project and solid Cu₂HfTe₃ from the Materials Project.", "In that growth, with the Fermi level at the valence-band top, the formation energies, in the order in which the donors would pin it, are 0.46 eV for interstitial Cu (+), 2.54 eV for interstitial Hf (4+), 2.50 eV for interstitial Hf (3+, spin 1/2), 2.64 eV for Hf on Cu (3+), 2.45 eV for the Te vacancy (2+), 6.16 eV for Hf on Se (5+, spin 1/2), 7.42 eV for Hf on Se (6+), 2.48 eV for Hf on Cu (2+, spin 1/2), 5.03 eV for Hf on Se (4+), 2.93 eV for the Se vacancy (2+), 6.49 eV for Hf on Te (4+), 5.32 eV for Hf on Se (3+, spin 1/2), 5.52 eV for Hf on Te (3+, spin 1/2), 2.16 eV for Te on Cu (+), 2.59 eV for Cu on Se (+), 5.21 eV for Hf on Te (2+), 2.69 eV for Cu on Te (+), 2.77 eV for the Te vacancy (+, spin 1/2), 5.63 eV for Hf on Se (2+, spin 1), 2.98 eV for Se on Cu (+), 3.15 eV for the Se vacancy (+, spin 1/2), 5.54 eV for Hf on Te (+, spin 1/2) and 5.90 eV for Hf on Se (+, spin 1/2). Where a defect costs more at a greater charge, by these energies it never takes that charge with the Fermi level in the gap. Interstitial Cu (+) has 2 Cu at 2.64 Å, 2 Se at 2.72 to 2.85 Å and 4 Te at 2.82 to 2.89 Å.", "n-type limit: 0.47 eV, counted from the conduction-band bottom into the gap. With the Fermi level there, the Cu vacancy (−) costs nothing. This is in the same growth.", "In that growth, with the Fermi level at the conduction-band bottom, the formation energies, in the order in which the acceptors would pin it, are −0.47 eV for the Cu vacancy (−), 0.10 eV for Cu on Hf (3−), 0.12 eV for Cu on Hf (2−, spin 1/2), 0.42 eV for the Hf vacancy (3−, spin 1/2), 0.73 eV for the Hf vacancy (4−), 2.65 eV for Te on Hf (4−), 2.68 eV for Se on Hf (4−), 2.11 eV for Te on Hf (3−, spin 1/2), 2.16 eV for Se on Hf (3−, spin 1/2), 1.61 eV for Te on Hf (2−), 2.04 eV for Se on Hf (2−), 3.60 eV for Cu on Te (3−), 4.56 eV for Cu on Se (3−), 3.12 eV for Cu on Te (2−, spin 1/2), 3.20 eV for interstitial Se (2−), 3.60 eV for Cu on Se (2−, spin 1/2), 3.71 eV for interstitial Te (2−), 1.87 eV for Te on Hf (−, spin 1/2), 3.78 eV for the Se vacancy (2−), 10.08 eV for Hf on Te (5−, spin 1/2), 8.89 eV for Hf on Te (4−, spin 1), 7.95 eV for Hf on Te (3−, spin 3/2), 2.78 eV for Cu on Te (−), 2.98 eV for interstitial Se (−, spin 1/2), 3.13 eV for Cu on Se (−), 3.15 eV for the Se vacancy (−, spin 1/2), 3.36 eV for interstitial Te (−, spin 1/2), 7.13 eV for Hf on Te (2−), 7.36 eV for Hf on Se (2−), 6.61 eV for Hf on Se (−, spin 1/2) and 6.81 eV for Hf on Te (−, spin 1/2). Where a defect costs more at a greater charge, by these energies it never takes that charge with the Fermi level in the gap. Around the Cu vacancy (−), its 4 nearest Te (at first 2.60 to 2.67 Å away) move about 0.05 Å inwards, its 2 nearest Cu (at first 2.64 Å away) move by under 0.05 Å on average, and its nearest Hf (at first 2.86 Å away) moves about 0.05 Å inwards.", "Se on Cu (3+), Se on Cu (2+), Se on Hf (2+), Se on Hf (+), Te on Cu (3+), Te on Cu (2+), Te on Hf (2+), Te on Hf (+), Cu on Se (3+), Cu on Se (2+), Cu on Te (3+), Cu on Te (2+), Hf on Te (6+) and Hf on Te (5+) are left out, since each doesn't hold that charge here, and takes electrons from the valence band or from distant atoms. The Te vacancy (2−), the Te vacancy (−), Se on Hf (6−), Se on Hf (5−), Te on Hf (6−), Te on Hf (5−), Hf on Se (4−) and Hf on Se (3−) are left out, since each doesn't hold that charge here, and gives electrons to the conduction band or to distant atoms. Whether a defect holds a charge was tested only in PBEsol or r²SCAN, so a state that is left out might be held with the Fermi level between r²SCAN's band edge and HSE06's. The p-type limit lies beyond r²SCAN's own band edge, so such a state could pin the Fermi level sooner. A hole or an electron in a wide orbital that is made of a band's own states is taken to move with that band's edge from r²SCAN to HSE06. The formation energies above include that change, which is 0.31 eV for the Se vacancy (+, spin 1/2), 0.63 eV for Se on Cu (+), 0.63 eV for Hf on Se (6+), 0.09 eV for Hf on Se (3+, spin 1/2), 0.31 eV for Hf on Se (5+, spin 1/2), 0.63 eV for Hf on Te (4+), 0.31 eV for Hf on Te (3+, spin 1/2), 0.18 eV for the Se vacancy (2−), 0.09 eV for the Se vacancy (−, spin 1/2), 0.18 eV for Cu on Se (3−), 0.18 eV for Cu on Te (3−), 0.09 eV for Cu on Te (2−, spin 1/2), 0.18 eV for Hf on Se (2−), 0.09 eV for Hf on Se (−, spin 1/2), 0.36 eV for Hf on Te (4−, spin 1), 0.27 eV for Hf on Te (3−, spin 3/2) and 0.45 eV for Hf on Te (5−, spin 1/2)."]}, "run_times": {"this_property": ["Our DFT code, r²SCAN single point (12 atoms, 36 k-points): 14 s on 4 vCPUs (AMD EPYC).", "Our DFT code, HSE06 single point with band energies (12 atoms, 64 k-points, bands at 4 k-points): 6.8 min on 16 vCPUs (AMD EPYC).", "Our DFT code, HSE06 single point (12 atoms, 64 k-points): 3.2 min on 16 vCPUs (AMD EPYC).", "Our DFT code, r²SCAN single point with band energies (12 atoms, 80 k-points, bands at 4 k-points): 19 s on 4 vCPUs (AMD EPYC).", "Our DFT code, r²SCAN DFPT Γ-point phonons, permittivity and Born charges with their ground state (12 atoms, 135 k-points, 375-point k-mesh for the density and further k-points of its own for the field's response): 5.8 min on 16 vCPUs (AMD EPYC).", "pydefect, finite-size charge corrections, 213 runs: 2 to 4 s each on 4 vCPUs, summing to 7.9 min.", "Its runs, timed or not, include those on the perfect crystal, and any on an element, but not those behind its hull of competing phases."]}}